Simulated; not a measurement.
{"title": "Sb in place of Si, by its depth in H-covered Si(001)-2×1, strained by −1.5% in its plane", "sort": "surface segregation", "process": "epitaxy on Si from the vapour, or its doping, pretreatment or contamination", "equation": "Sb (deep) + Si (shallow) → Sb (shallow) + Si (deep)", "surface": "H-covered Si(001)-2×1, strained by −1.5% in its plane: rows of dimers, eight to a cell. Each dangling bond bears H.", "series": [{"series": "surface segregation, as the dopant changes (crystal: Si; face: (001)-2×1; cover: H; strain: strained by −1.5% in its plane)", "what_changes": "the dopant", "here": "Sb"}, {"series": "surface segregation, as the strain changes (dopant: Sb; crystal: Si; face: (001)-2×1; cover: H)", "what_changes": "the strain", "here": "strained by −1.5% in its plane"}, {"series": "surface segregation, as the cover changes (dopant: Sb; crystal: Si; face: (001)-2×1; strain: strained by −1.5% in its plane)", "what_changes": "the cover", "here": "H"}], "method": {"slab": "The slab has 14 atomic layers, and was built, before its strain, at the bulk's r²SCAN+rVV10 lattice constants. Its lowest two layers are held, as is the underside's ending of H. The top's reconstruction and cover were chosen, and weren't tested against others. The dopant was relaxed from the lattice's sites. No other form, such as an interstitial, was searched for. For this record DFT relaxed all but the 64 held atoms of the slab's 272 (Si₂₂₃SbH₄₈), in a periodic cell of 15.14 by 15.14 Å at 90° (2.29 nm²) that is 32.5 Å high. Any DFT that went into making the slab beforehand, as for its lattice constants, was done in our DFT code, another plane-wave PAW code.", "dft": "Plane-wave PAW DFT in VASP 6.6.1, with a cutoff of 500 eV, the single k-point (0.25, 0.25), Gaussian smearing of 0.02 eV and a dipole correction. Each gas is one molecule in a box, at the same cutoff. The PAW datasets are VASP's H_GW, Sb_GW and Si, whose projectors are applied in real space on slabs. Structures were converged on r²SCAN+rVV10's own forces, to 0.03 eV/Å unless a doubt says otherwise, by our optimiser, in which a learned potential only chooses the next point. Each energy is then a single point from a fresh start, with its total moment held at a whole number. Where a closed shell on a slab had orbitals that polarise easily, or a narrow gap, a start with opposed moments was tried too, and a triplet if that won, if the gap was narrow or, in r²SCAN+rVV10, if one atom had filled and empty levels close together. A molecule with a small gap was tried at other total moments. Other methods began from r²SCAN+rVV10's moments, and on a slab kept an open shell's total. The lowest state is given, and that search can miss a lower one. The values in HSE06-D3(BJ), rev-vdW-DF2 and RPBE are such single points on r²SCAN+rVV10's structures, and not those methods' own minima or saddles. RPBE has no dispersion term, so can put a state that dispersion binds, as it does a large adsorbed molecule, far too high. Short launches in RPBE start each run, seed its spins, and print the charges of r²SCAN+rVV10's orbitals, which they then hold still. Their energies and forces, of which VASP can warn, aren't used.", "search": "Each slab was relaxed by DFT from the built lattice, with no search for rebuilt forms, so a lower form may exist."}, "known_errors": ["This sort of step missed our check against measurements. Against 6 measured segregation enthalpies on Si(001) and Ge(001), r²SCAN+rVV10 was off by 0.29 eV on average (53% of their mean size), and too low in 4. On the same structures the error was 0.30 eV (53%) in HSE06-D3(BJ), 0.26 eV (47%) in rev-vdW-DF2, 0.28 eV (51%) in RPBE. Of 9 differences over 0.3 eV between those cases, r²SCAN+rVV10 had the right sign in 8, and was off by 0.39 eV (72%) on average. The references are all one laboratory's, from growth that may not have reached equilibrium, and no compound was checked. These checks, and any counts of repeated searches, are from calculations in our DFT code, another code. On our DFT code's structures for 81 cases, VASP's barriers and energies differed from that code's by a mean 0.016 eV in r²SCAN+rVV10 (1.4% of their mean size), by 0.009 eV or less in HSE06-D3(BJ) and RPBE (under 1%), and by 0.031 eV in rev-vdW-DF2 (3%). In the 38 quickest of 64 cases that were repeated whole, r²SCAN+rVV10's values differed by a median 0.013 eV (1%). But three of those searches ended with another path or site, and had values up to fourfold, or 1.5 eV, apart.", "In our DFT code, a finer k-mesh moved barriers and reaction energies by under 0.01 eV on average (under 1%), and by 0.17 eV at most.", "Segregation energies can depend more on the k-mesh than that average, where the dopant gives a carrier. A dopant can also give its carrier to the surface's own states, and its energy then needn't have levelled off by the deep reference's layer. Those tests were in our DFT code.", "Energies are electronic ones, extrapolated to no smearing, with no zero-point, thermal or entropy terms and no spin–orbit coupling. They hold for this slab and coverage, and the slab's size wasn't varied for this case."], "doubts": ["Some of these results are doubtful; see the notes after them."], "values": [{"quantity": "segregation energy to the top atomic layer", "definition": "The neutral slab's energy with the Sb atom there, less that with it in the ninth atomic layer, so it's negative where the shallower site is favoured. There is one Sb atom to 229 Å² of the face, so neither state is the dilute bulk's. In a covered site the Sb atom starts bonded to that site's H.", "eV": {"r²SCAN+rVV10": 0.34, "HSE06-D3(BJ)": 0.44, "rev-vdW-DF2": 0.3, "RPBE": 0.3}, "agreement": "The slab's 3 methods with dispersion agree on the sign, and span 0.14 eV, or 41% of r²SCAN+rVV10's value. RPBE, without dispersion, has the same sign as r²SCAN+rVV10."}, {"quantity": "segregation energy to the second atomic layer", "definition": "As for the value before, at this site.", "eV": {"r²SCAN+rVV10": -0.01, "HSE06-D3(BJ)": 0.06, "rev-vdW-DF2": -0.02, "RPBE": -0.01}, "agreement": "The slab's 3 methods with dispersion lie on both sides of zero, and span 0.08 eV."}, {"quantity": "segregation energy to the third atomic layer (between the dimer rows)", "definition": "As for the value before, at this site.", "eV": {"r²SCAN+rVV10": -0.02, "HSE06-D3(BJ)": 0.03, "rev-vdW-DF2": -0.02, "RPBE": -0.03}, "agreement": "The slab's 3 methods with dispersion lie on both sides of zero, and span 0.05 eV."}, {"quantity": "segregation energy to the third atomic layer (under a dimer row)", "definition": "As for the value before, at this site.", "eV": {"r²SCAN+rVV10": 0.1, "HSE06-D3(BJ)": 0.13, "rev-vdW-DF2": 0.07, "RPBE": 0.08}, "agreement": "The slab's 3 methods with dispersion agree on the sign, and span 0.06 eV. RPBE, without dispersion, has the same sign as r²SCAN+rVV10."}, {"quantity": "segregation energy to the fourth atomic layer (between the dimer rows)", "definition": "As for the value before, at this site.", "eV": {"r²SCAN+rVV10": -0.07, "HSE06-D3(BJ)": -0.04, "rev-vdW-DF2": -0.07, "RPBE": -0.08}, "agreement": "The slab's 3 methods with dispersion agree on the sign, and span 0.03 eV. RPBE, without dispersion, has the same sign as r²SCAN+rVV10."}, {"quantity": "segregation energy to the fourth atomic layer (under a dimer row)", "definition": "As for the value before, at this site.", "eV": {"r²SCAN+rVV10": 0.14, "HSE06-D3(BJ)": 0.15, "rev-vdW-DF2": 0.12, "RPBE": 0.12}, "agreement": "The slab's 3 methods with dispersion agree on the sign, and span 0.03 eV, or 21% of r²SCAN+rVV10's value. RPBE, without dispersion, has the same sign as r²SCAN+rVV10."}, {"quantity": "segregation energy to the sixth atomic layer", "definition": "As for the value before, at this site.", "eV": {"r²SCAN+rVV10": 0.0, "HSE06-D3(BJ)": 0.02, "rev-vdW-DF2": -0.01, "RPBE": -0.02}, "agreement": "The slab's 3 methods with dispersion lie on both sides of zero, and span 0.03 eV."}, {"quantity": "segregation energy to the top atomic layer, with that site's H gone to the gas as ½ H₂", "definition": "The energy of the slab with a bare Sb atom in its top layer and of half a H₂ molecule, less that of the wholly covered slab with the Sb atom in the ninth atomic layer.", "eV": {"r²SCAN+rVV10": -1.29, "HSE06-D3(BJ)": -1.26, "rev-vdW-DF2": -1.27, "RPBE": -1.37}, "agreement": "The slab's 3 methods with dispersion agree on the sign, and span 0.03 eV, or 2% of r²SCAN+rVV10's value. RPBE, without dispersion, has the same sign as r²SCAN+rVV10."}], "notes": ["HSE06-D3(BJ)'s values, and any that build on them, are less sure for the state “Sb in the top atomic layer”, the state “Sb in the second atomic layer”, the state “Sb in the third atomic layer (between the dimer rows)”, the state “Sb in the third atomic layer (under a dimer row)”, the state “Sb in the fourth atomic layer (between the dimer rows)”, the state “Sb in the fourth atomic layer (under a dimer row)”, the state “Sb in the sixth atomic layer” and the state “Sb in the ninth atomic layer”, where r²SCAN+rVV10's gap is under 0.3 eV, since exact exchange on so few k-points can open a false gap.", "HSE06-D3(BJ)'s exact exchange is on VASP's coarser grid (PRECFOCK = Fast). "], "states": {"about": "All of these are r²SCAN+rVV10's, unless a key names another method. An atom's number is its place in the cell, and a bonded neighbour is any atom within about 1.3 times the sum of the covalent radii, which at a saddle can be a mere contact. An atom's moment is that within its Voronoi cell. A slab's gap and edges are those of the whole thin slab at its k-points, surface states and underside included, so they aren't the material's own. Those points omit Γ, so they can overstate even the slab's gap, and serve only to compare states. Where a molecule has no bound empty level, its LUMO is a state of its box. The dipole is the whole cell's, and is positive where its positive end is on top. Bader's charges are left out where their basins were doubtful, and on a slab with covalent bonds between like atoms, where their signs can mislead. Hirshfeld's are on another scale, and are usually several times smaller. ", "each": [{"state": "Sb in the top atomic layer", "formula": "Si₂₂₃SbH₄₈", "forms_relaxed_by_dft": 1, "bonded_neighbours_Å": {"Sb11": "H271 1.71, Si23 2.56, Si27 2.57, Si12 2.63"}, "hirshfeld_charges_e": {"Sb11": 0.23}, "moments_muB": {"cell": 1.0}, "gap_eV": {"r²SCAN+rVV10": 0.02, "HSE06-D3(BJ)": 0.05}, "dipole_e_Å": 0.88, "positions_Å": "Sb11 8.26 7.57 24.78; Si12 10.89 7.57 24.69; Si23 7.64 5.52 23.38; Si27 7.64 9.63 23.38; H271 7.63 7.57 26.37"}, {"state": "Sb in the second atomic layer", "formula": "Si₂₂₃SbH₄₈", "forms_relaxed_by_dft": 1, "bonded_neighbours_Å": {"Sb23": "Si11 2.57, Si7 2.57, Si39 2.58, Si38 2.60"}, "hirshfeld_charges_e": {"Sb23": 0.12}, "moments_muB": {"cell": 1.0}, "gap_eV": {"r²SCAN+rVV10": 0.05, "HSE06-D3(BJ)": 0.1}, "band_edges_from_the_vacuum_eV": {"HSE06-D3(BJ)": {"highest_filled": -3.46, "lowest_empty": -3.35}}, "dipole_e_Å": 0.6, "positions_Å": "Si7 8.41 3.56 24.86; Si11 8.40 7.78 24.86; Sb23 7.58 5.67 23.64; Si38 5.50 5.68 22.08; Si39 9.53 5.67 21.96"}, {"state": "Sb in the third atomic layer (between the dimer rows)", "formula": "Si₂₂₃SbH₄₈", "forms_relaxed_by_dft": 1, "bonded_neighbours_Å": {"Sb38": "Si23 2.56, Si22 2.56, Si54 2.58, Si58 2.58"}, "hirshfeld_charges_e": {"Sb38": 0.15}, "moments_muB": {"cell": 1.0}, "gap_eV": {"r²SCAN+rVV10": 0.03, "HSE06-D3(BJ)": 0.06}, "dipole_e_Å": 0.61, "positions_Å": "Si22 3.50 5.68 23.62; Si23 7.86 5.68 23.61; Sb38 5.68 5.68 22.27; Si54 5.68 3.63 20.70; Si58 5.68 7.73 20.70"}, {"state": "Sb in the third atomic layer (under a dimer row)", "formula": "Si₂₂₃SbH₄₈", "forms_relaxed_by_dft": 1, "bonded_neighbours_Å": {"Sb39": "Si55 2.53, Si59 2.53, Si24 2.56, Si23 2.56"}, "hirshfeld_charges_e": {"Sb39": 0.14}, "moments_muB": {"cell": 1.0}, "gap_eV": {"r²SCAN+rVV10": 0.02, "HSE06-D3(BJ)": 0.06}, "dipole_e_Å": 0.61, "positions_Å": "Si23 7.54 5.68 23.65; Si24 11.39 5.67 23.65; Sb39 9.46 5.68 21.97; Si55 9.47 3.62 20.50; Si59 9.46 7.74 20.50"}, {"state": "Sb in the fourth atomic layer (between the dimer rows)", "formula": "Si₂₂₃SbH₄₈", "forms_relaxed_by_dft": 1, "bonded_neighbours_Å": {"Sb58": "Si75 2.57, Si74 2.57, Si42 2.57, Si38 2.57"}, "hirshfeld_charges_e": {"Sb58": 0.15}, "moments_muB": {"cell": 1.0}, "gap_eV": {"r²SCAN+rVV10": 0.02, "HSE06-D3(BJ)": 0.05}, "dipole_e_Å": 0.6, "positions_Å": "Si38 5.68 5.51 22.36; Si42 5.68 9.63 22.36; Sb58 5.68 7.57 20.82; Si74 3.68 7.58 19.22; Si75 7.68 7.57 19.22"}, {"state": "Sb in the fourth atomic layer (under a dimer row)", "formula": "Si₂₂₃SbH₄₈", "forms_relaxed_by_dft": 1, "bonded_neighbours_Å": {"Sb59": "Si39 2.52, Si43 2.52, Si75 2.53, Si76 2.53"}, "hirshfeld_charges_e": {"Sb59": 0.14}, "moments_muB": {"cell": 1.0}, "gap_eV": {"r²SCAN+rVV10": 0.02, "HSE06-D3(BJ)": 0.05}, "dipole_e_Å": 0.57, "positions_Å": "Si39 9.47 5.52 22.08; Si43 9.46 9.63 22.08; Sb59 9.46 7.57 20.62; Si75 7.35 7.57 19.23; Si76 11.58 7.57 19.23"}, {"state": "Sb in the sixth atomic layer", "formula": "Si₂₂₃SbH₄₈", "forms_relaxed_by_dft": 1, "bonded_neighbours_Å": {"Sb87": "Si102 2.54, Si75 2.54, Si71 2.54, Si103 2.55"}, "hirshfeld_charges_e": {"Sb87": 0.15}, "moments_muB": {"cell": 1.0}, "gap_eV": {"r²SCAN+rVV10": 0.02, "HSE06-D3(BJ)": 0.05}, "dipole_e_Å": 0.4, "positions_Å": "Si71 7.53 3.62 19.47; Si75 7.52 7.74 19.47; Sb87 7.54 5.68 17.98; Si102 5.51 5.68 16.45; Si103 9.63 5.68 16.51"}, {"state": "Sb in the ninth atomic layer", "formula": "Si₂₂₃SbH₄₈", "forms_relaxed_by_dft": 1, "bonded_neighbours_Å": {"Sb139": "Si122 2.54, Si151 2.54, Si155 2.54, Si123 2.55"}, "hirshfeld_charges_e": {"Sb139": 0.15}, "moments_muB": {"cell": 1.0}, "gap_eV": {"r²SCAN+rVV10": 0.02, "HSE06-D3(BJ)": 0.05}, "dipole_e_Å": 0.17, "positions_Å": "Si122 5.51 7.57 15.33; Si123 9.63 7.57 15.38; Sb139 7.59 7.57 13.86; Si151 7.58 5.52 12.37; Si155 7.58 9.63 12.37"}, {"state": "Sb in the top atomic layer, without that site's H", "formula": "Si₂₂₃SbH₄₇", "forms_relaxed_by_dft": 1, "bonded_neighbours_Å": {"Sb11": "Si27 2.60, Si23 2.60, Si12 2.66"}, "hirshfeld_charges_e": {"Sb11": 0.06}, "gap_eV": {"r²SCAN+rVV10": 1.29, "HSE06-D3(BJ)": 1.71}, "band_edges_from_the_vacuum_eV": {"r²SCAN+rVV10": {"highest_filled": -5.02, "lowest_empty": -3.73}, "HSE06-D3(BJ)": {"highest_filled": -5.25, "lowest_empty": -3.54}}, "dipole_e_Å": 0.21, "positions_Å": "Sb11 8.11 7.57 25.15; Si12 10.73 7.57 24.71; Si23 7.68 5.67 23.44; Si27 7.68 9.48 23.44"}, {"state": "H₂ in the gas", "formula": "H₂", "bonded_neighbours_Å": {"H1": "H2 0.74"}, "hirshfeld_charges_e": {"H1": 0.0}, "homo_lumo_gap_eV": {"r²SCAN+rVV10": 10.86, "HSE06-D3(BJ)": 11.46}}]}, "notes_on_the_results": {"doubts": ["In the state “Sb in the top atomic layer”, the state “Sb in the third atomic layer (between the dimer rows)”, the state “Sb in the third atomic layer (under a dimer row)”, the state “Sb in the fourth atomic layer (between the dimer rows)”, the state “Sb in the fourth atomic layer (under a dimer row)”, the state “Sb in the sixth atomic layer” and the state “Sb in the ninth atomic layer” the slab has no gap over its k-points, as where a carrier spreads through it, so its total moment is only the one that was imposed. "]}, "run_times": ["r²SCAN+rVV10 relaxation in VASP, with the learned potential PET-MAD choosing the steps, 9 runs (271 to 272 atoms): 2,374 to 9,915 s each on 32 vCPUs (AMD EPYC, Intel Xeon).", "r²SCAN+rVV10 single point in VASP, after a rough start in RPBE, 9 runs (271 to 272 atoms): 1,714 to 3,858 s each on 32 vCPUs (AMD EPYC, Intel Xeon).", "r²SCAN+rVV10 relaxation of a molecule in VASP, with the learned potential PET-MAD choosing the steps (2 atoms): 67 s on 8 vCPUs (AMD EPYC).", "r²SCAN+rVV10 single point of a molecule in VASP, after a rough start in RPBE (2 atoms): 107 s on 8 vCPUs (Intel Xeon).", "rev-vdW-DF2 single point in VASP, after a rough start in RPBE, 9 runs (271 to 272 atoms): 927 to 2,936 s each on 32 vCPUs (AMD EPYC, Intel Xeon).", "RPBE single point in VASP, after a rough start in RPBE, 9 runs (271 to 272 atoms): 583 to 1,588 s each on 32 vCPUs (AMD EPYC, Intel Xeon).", "HSE06-D3(BJ) single point in VASP, after a rough start in RPBE, 9 runs (271 to 272 atoms): 6,129 to 14,792 s each on 32 vCPUs (AMD EPYC, Intel Xeon).", "rev-vdW-DF2 single point of a molecule in VASP, after a rough start in RPBE (2 atoms): 34 s on 8 vCPUs (AMD EPYC).", "RPBE single point of a molecule in VASP, after a rough start in RPBE (2 atoms): 19 s on 8 vCPUs (AMD EPYC).", "HSE06-D3(BJ) single point of a molecule in VASP, after a rough start in RPBE (2 atoms): 26 s on 8 vCPUs (AMD EPYC)."]}